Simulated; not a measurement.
{"series": "Ions by the loss of NH2 from GaMeₙ(NH2), in the gas", "what_changes": "the number of Me ligands, n", "about": "These values are gathered from the members' own records, and the series may have further members that aren't given here. A pair of members is compared in the methods that have both. The methods disagree on it if two put it in opposite orders, each by more than any stated margin, and it's otherwise too close to tell if one is within that margin. Signs are counted likewise. A percentage is null where the mean size is within the margin. Agreement between methods doesn't show that they're right.", "quantities": [{"quantity": "the threshold at 0 K of dissociative attachment, with the electron on what is lost, in eV", "methods_and_checks": ["A threshold is the least energy that an electron has to bring for the parts at rest, with no barrier or resonance calculated, and a negative one means that the step gives out energy. Single points in PySCF, in a triple-zeta basis with diffuse functions (quadruple zeta for CCSD(T)), on ωB97X-D3(BJ) structures, with a shared spin–orbit shift and, unless the value is vertical, zero-point energy. A member may never have been made. Each ion has the lowest form that any start reached. Other isomers weren't searched for, and may lie lower. Thresholds of attachment aren't checked against measurements."], "members": [{"member": "e⁻ + Ga(NH2) → Ga + NH2⁻", "ωB97M-V": 2.99, "PBE0-D3(BJ)": 3.04, "r²SCAN-D4": 3.04, "B2GP-PLYP-D3(BJ)": 3.04, "CCSD(T)": 2.97}, {"member": "e⁻ + GaMe(NH2) → GaMe + NH2⁻", "ωB97M-V": 1.38, "PBE0-D3(BJ)": 1.58, "r²SCAN-D4": 1.65, "B2GP-PLYP-D3(BJ)": 1.49, "CCSD(T)": 1.38}, {"member": "e⁻ + GaMe2(NH2) → GaMe2 + NH2⁻", "ωB97M-V": 3.31, "PBE0-D3(BJ)": 3.31, "r²SCAN-D4": 3.25, "B2GP-PLYP-D3(BJ)": 3.34, "CCSD(T)": 3.34}], "agreement": {"margin": 0.05, "all methods": {"on_each_member's_sign": {"agree": 3, "disagree": 0}, "on_each_pair's_order": {"agree": 3, "disagree": 0}}, "PBE0-D3(BJ) against ωB97M-V": {"on_each_member's_sign": {"agree": 3, "disagree": 0}, "on_each_pair's_order": {"agree": 3, "disagree": 0}, "mean_difference": 0.0833, "mean_absolute_difference_as_percent_of_the_mean_size": 3.3, "mean_absolute_difference_in_changes_between_members_as_percent_of_their_mean_size": 10.4}, "r²SCAN-D4 against ωB97M-V": {"on_each_member's_sign": {"agree": 3, "disagree": 0}, "on_each_pair's_order": {"agree": 3, "disagree": 0}, "mean_difference": 0.0867, "mean_absolute_difference_as_percent_of_the_mean_size": 4.9, "mean_absolute_difference_in_changes_between_members_as_percent_of_their_mean_size": 17.1}, "B2GP-PLYP-D3(BJ) against ωB97M-V": {"on_each_member's_sign": {"agree": 3, "disagree": 0}, "on_each_pair's_order": {"agree": 3, "disagree": 0}, "mean_difference": 0.0633, "mean_absolute_difference_as_percent_of_the_mean_size": 2.5, "mean_absolute_difference_in_changes_between_members_as_percent_of_their_mean_size": 4.1}, "CCSD(T) against ωB97M-V": {"on_each_member's_sign": {"agree": 3, "disagree": 0}, "on_each_pair's_order": {"agree": 3, "disagree": 0}, "mean_difference": 0.00333, "mean_absolute_difference_as_percent_of_the_mean_size": 0.7, "mean_absolute_difference_in_changes_between_members_as_percent_of_their_mean_size": 2.6}}}, {"quantity": "the threshold at 0 K of dissociative ionisation, in eV", "methods_and_checks": ["A threshold is the least energy that an electron has to bring for the parts at rest, with no barrier or resonance calculated, and a negative one means that the step gives out energy. Single points in PySCF, in a triple-zeta basis with diffuse functions (quadruple zeta for CCSD(T)), on ωB97X-D3(BJ) structures, with a shared spin–orbit shift and, unless the value is vertical, zero-point energy. A member may never have been made. Each ion has the lowest form that any start reached. Other isomers weren't searched for, and may lie lower. The check that follows covers only the members that are marked as within it. On 16 measured thresholds of dissociative ionisation (of halomethanes, three hydrides and three carbonyls), ωB97M-V is off by a mean of 0.25 eV (2.1%), which passes the limit of 3% that was set beforehand, as do its trends."], "members": [{"member": "e⁻ + Ga(NH2) → Ga⁺ + NH2 + 2 e⁻", "ωB97M-V": 9.58, "PBE0-D3(BJ)": 9.61, "r²SCAN-D4": 9.73, "B2GP-PLYP-D3(BJ)": 9.63, "CCSD(T)": 9.67}, {"member": "e⁻ + GaMe(NH2) → GaMe⁺ + NH2 + 2 e⁻", "ωB97M-V": 9.87, "PBE0-D3(BJ)": 9.84, "r²SCAN-D4": 9.9, "B2GP-PLYP-D3(BJ)": 9.89, "CCSD(T)": 9.99}, {"member": "e⁻ + GaMe2(NH2) → GaMe2⁺ + NH2 + 2 e⁻", "ωB97M-V": 9.86, "PBE0-D3(BJ)": 9.76, "r²SCAN-D4": 9.78, "B2GP-PLYP-D3(BJ)": 9.86, "CCSD(T)": 10.02}], "agreement": {"margin": 0.05, "all methods": {"on_each_member's_sign": {"agree": 3, "disagree": 0}, "on_each_pair's_order": {"agree": 1, "disagree": 0, "too_close_to_tell": 2}}, "PBE0-D3(BJ) against ωB97M-V": {"on_each_member's_sign": {"agree": 3, "disagree": 0}, "on_each_pair's_order": {"agree": 2, "disagree": 0, "too_close_to_tell": 1}, "mean_difference": -0.0333, "mean_absolute_difference_as_percent_of_the_mean_size": 0.5, "mean_absolute_difference_in_changes_between_members_as_percent_of_their_mean_size": 44.8}, "r²SCAN-D4 against ωB97M-V": {"on_each_member's_sign": {"agree": 3, "disagree": 0}, "on_each_pair's_order": {"agree": 1, "disagree": 0, "too_close_to_tell": 2}, "mean_difference": 0.0333, "mean_absolute_difference_as_percent_of_the_mean_size": 0.9, "mean_absolute_difference_in_changes_between_members_as_percent_of_their_mean_size": 79.3}, "B2GP-PLYP-D3(BJ) against ωB97M-V": {"on_each_member's_sign": {"agree": 3, "disagree": 0}, "on_each_pair's_order": {"agree": 2, "disagree": 0, "too_close_to_tell": 1}, "mean_difference": 0.0233, "mean_absolute_difference_as_percent_of_the_mean_size": 0.2, "mean_absolute_difference_in_changes_between_members_as_percent_of_their_mean_size": 17.2}, "CCSD(T) against ωB97M-V": {"on_each_member's_sign": {"agree": 3, "disagree": 0}, "on_each_pair's_order": {"agree": 2, "disagree": 0, "too_close_to_tell": 1}, "mean_difference": 0.123, "mean_absolute_difference_as_percent_of_the_mean_size": 1.3, "mean_absolute_difference_in_changes_between_members_as_percent_of_their_mean_size": 24.1}}}, {"quantity": "the threshold at 0 K of dissociative attachment, with the electron on what remains, in eV", "methods_and_checks": ["A threshold is the least energy that an electron has to bring for the parts at rest, with no barrier or resonance calculated, and a negative one means that the step gives out energy. Single points in PySCF, in a triple-zeta basis with diffuse functions (quadruple zeta for CCSD(T)), on ωB97X-D3(BJ) structures, with a shared spin–orbit shift and, unless the value is vertical, zero-point energy. A member may never have been made. Each ion has the lowest form that any start reached. Other isomers weren't searched for, and may lie lower. Thresholds of attachment aren't checked against measurements."], "members": [{"member": "e⁻ + Ga(NH2) → Ga⁻ + NH2", "note": "One determinant may give only part of the spin–orbit lowering of the free Ga⁻, so thresholds that produce it may be too high.", "ωB97M-V": 3.49, "PBE0-D3(BJ)": 3.24, "r²SCAN-D4": 3.15, "B2GP-PLYP-D3(BJ)": 3.51, "CCSD(T)": 3.44}, {"member": "e⁻ + GaMe2(NH2) → GaMe2⁻ + NH2", "ωB97M-V": 3.0, "PBE0-D3(BJ)": 2.97, "r²SCAN-D4": 2.89, "B2GP-PLYP-D3(BJ)": 3.05, "CCSD(T)": 3.01}], "agreement": {"margin": 0.05, "all methods": {"on_each_member's_sign": {"agree": 2, "disagree": 0}, "on_each_pair's_order": {"agree": 1, "disagree": 0}}, "PBE0-D3(BJ) against ωB97M-V": {"on_each_member's_sign": {"agree": 2, "disagree": 0}, "on_each_pair's_order": {"agree": 1, "disagree": 0}, "mean_difference": -0.14, "mean_absolute_difference_as_percent_of_the_mean_size": 4.3, "mean_absolute_difference_in_changes_between_members_as_percent_of_their_mean_size": 44.9}, "r²SCAN-D4 against ωB97M-V": {"on_each_member's_sign": {"agree": 2, "disagree": 0}, "on_each_pair's_order": {"agree": 1, "disagree": 0}, "mean_difference": -0.225, "mean_absolute_difference_as_percent_of_the_mean_size": 6.9, "mean_absolute_difference_in_changes_between_members_as_percent_of_their_mean_size": 46.9}, "B2GP-PLYP-D3(BJ) against ωB97M-V": {"on_each_member's_sign": {"agree": 2, "disagree": 0}, "on_each_pair's_order": {"agree": 1, "disagree": 0}, "mean_difference": 0.035, "mean_absolute_difference_as_percent_of_the_mean_size": 1.1, "mean_absolute_difference_in_changes_between_members_as_percent_of_their_mean_size": 6.1}, "CCSD(T) against ωB97M-V": {"on_each_member's_sign": {"agree": 2, "disagree": 0}, "on_each_pair's_order": {"agree": 1, "disagree": 0}, "mean_difference": -0.02, "mean_absolute_difference_as_percent_of_the_mean_size": 0.9, "mean_absolute_difference_in_changes_between_members_as_percent_of_their_mean_size": 12.2}}}]}